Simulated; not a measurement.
{"material": "amorphous SiO₂/largely crystalline HfO₂ with an oxide layer of 75% Li and 25% Al", "family": "dipole layers between amorphous silica and largely crystalline hafnia", "design": {"dopant": "Al", "codopant": "Li", "share": 75}, "added_cations_1e14_per_cm2": {"Al": 1.81, "Li": 5.44}, "method": "Learned potentials made this structure. NEP89 quenched the two films, and PET-MAD relaxed them, and then, with every mass set to 25 u, melted the middle of the stack at 5000 K, held it at 3200 K for 4.5 ps, cooled it to 1400 K in 9 ps and then to 100 K, and relaxed it. r²SCAN at 500 eV (PAW, Γ point, dipole correction) then relaxed it for up to 12 steps, towards 0.12 eV/Å. Atoms tagged 0 stayed where the potentials put them, and those tagged 2 moved as one body. The undoped stacks' and crystalline oxides' values were calculated beforehand in the DFT code, with the same PAW files. A threshold shift is the vacuum step of a blank, which is the same stack with a layer of HfO₂, less this stack's.", "check_against_measurements": "This method missed its check: for six elements, differences between mean shifts were 0.32 V off, where 0.25 was allowed and predicting no change gives 0.44. That supports a large change's direction, and not its size. The other quantities are unchecked. Measured with Al alone, in other stacks: +40 mV for each 10¹⁴/cm² (Suarez-Segovia et al., IEEE Electron Device Letters), and +0.12 V for 0.56 nm of its oxide (Zheng et al., IEEE Transactions on Electron Devices, 2022). No measured shift was compared for Li.", "limits": "There is no silicon channel, gate metal or fixed charge, and the layer was put at the interface by hand. The potentials have no explicit long-range electrostatics. PET-MAD's energies favour large dipoles more than r²SCAN's do, so it probably exaggerates differences between layers. The slab's free faces can set its gap. The melt's height is fixed by an assumed volume for each oxide, which the added thickness mostly repeats.", "note": "This is one small glass. Its step scatters from glass to glass by 0.6 to 1.2 V, depending on the layer, so only the mean of many is a prediction. A state's shares are as the DFT code divides it among the atoms, and another division would give other shares.", "zero_of_the_shifts": "The blank only adds HfO₂ to HfO₂, which should shift nothing, yet its vacuum step lies 0.26 ± 0.05 V from that of the stack with no layer, for an unknown cause. So the zero of these shifts is unsure by about that much, and those from the blank were mostly more negative than the measured ones.", "threshold_shift_of_all_cells_V": {"mean": -0.633, "standard_error": 0.081, "cells": 126, "mean_from_the_stack_with_no_layer": -0.372}, "r2SCAN": {"vacuum_step_hafnia_less_silica_eV": -2.146, "slab_gap_eV": 2.523, "highest_filled_state_shares": {"Si": 0.05, "O": 0.94, "Hf": 0.0, "Li": 0.01, "Al": 0.0}, "lowest_empty_state_shares": {"Si": 0.0, "O": 0.41, "Hf": 0.59, "Li": 0.0, "Al": 0.0}, "threshold_shift_V": 0.905, "largest_force_left_eV_per_angstrom": 0.026, "dopants": {"Al": {"effective_coordination_number": 3.93, "oxygen_bond_angstrom": 1.764, "share_of_its_oxygens_on_Si": 0.5, "share_of_its_oxygens_on_Hf": 0.75}, "Li": {"effective_coordination_number": 2.79, "oxygen_bond_angstrom": 1.964, "share_of_its_oxygens_on_Si": 0.75, "share_of_its_oxygens_on_Hf": 0.38}}, "Si_O_Si_bridges": 42, "oxygens_on_one_Si": 12, "O_O_bonds": 0}, "structure_from_the_learned_potentials": {"cell_angstrom": [10.5, 10.5, 28.0], "elements": "Si Si O O O O Si Si O Si Si Si O O Si O O O O O Si Si Si O Si Si O O Si Si O Si O O O O O Si Si O O O O O O O O O O O Si O Si O O O Si O O O Si O O O O O O O O Si Si O O O O O Hf Hf Hf O O O Hf O O O O O Hf O Hf O Hf O O O O Hf O O Hf O Hf Hf Hf O O Hf Hf O Hf O O O O O Hf O O O O O Hf Hf Hf O Hf O Hf O O O O O O Hf O O O O O Hf O Hf Li O O Li Li Li Li Al Li O O O Al O", "tags": "11101110100010000010101010011111000100001110011001001010010111100110010111211111121212222121212112221222111211222212111221212112221111222222112111111111111111", "positions_angstrom": [[3.482, 10.216, 13.847], [8.164, 1.032, 9.424], [2.193, 5.817, 9.784], [2.651, 1.291, 7.399], [2.327, 7.155, 12.877], [10.274, 0.458, 13.224], [6.207, 0.71, 14.586], [8.625, 1.405, 6.289], [9.136, 9.561, 15.202], [2.862, 2.906, 7.329], [1.826, 6.92, 8.682], [10.411, 3.842, 6.24], [3.498, 8.542, 10.982], [6.499, 3.457, 7.562], [7.624, 4.631, 7.607], [4.256, 3.054, 6.408], [7.015, 5.874, 6.783], [8.949, 10.359, 5.867], [3.736, 0.771, 16.937], [7.37, 8.236, 5.741], [1.012, 0.846, 12.154], [3.783, 0.12, 7.436], [3.599, 4.87, 9.721], [3.461, 9.398, 6.405], [9.083, 0.521, 14.406], [7.291, 8.768, 8.947], [8.755, 1.414, 7.932], [6.521, 4.56, 11.444], [10.415, 3.741, 12.37], [7.733, 3.951, 10.526], [0.798, 2.429, 11.821], [3.747, 7.663, 12.321], [2.096, 7.242, 5.536], [6.136, 8.044, 8.057], [7.091, 1.838, 5.803], [1.674, 5.502, 14.887], [9.135, 4.276, 7.152], [0.604, 6.722, 6.023], [6.324, 7.329, 6.594], [3.176, 3.6, 8.788], [0.759, 5.154, 12.379], [2.422, 0.549, 12.941], [7.509, 2.405, 10.057], [7.843, 4.937, 9.17], [9.776, 2.42, 5.657], [7.466, 8.069, 10.355], [1.49, 8.44, 9.287], [1.421, 3.504, 6.822], [3.222, 7.095, 7.859], [9.104, 3.957, 11.433], [3.409, 7.758, 6.381], [8.639, 8.682, 7.988], [5.031, 4.809, 12.157], [4.869, 7.239, 5.872], [7.586, 0.572, 13.65], [10.0, 7.893, 5.758], [8.78, 8.806, 6.34], [4.258, 8.822, 13.362], [7.026, 10.352, 9.195], [4.732, 0.788, 13.857], [1.143, 6.267, 13.51], [4.855, 6.495, 12.224], [3.795, 4.25, 11.242], [5.224, 0.85, 7.212], [3.758, 9.966, 8.897], [1.497, 10.471, 10.749], [4.906, 5.624, 9.336], [0.204, 5.249, 5.403], [0.657, 6.54, 7.64], [2.615, 9.446, 9.994], [5.748, 2.313, 6.69], [9.214, 0.328, 10.403], [0.915, 4.103, 16.872], [6.349, 2.62, 18.858], [8.013, 2.471, 22.592], [8.788, 7.465, 16.646], [7.555, 5.914, 17.378], [4.913, 4.202, 18.48], [4.86, 7.689, 18.478], [3.52, 4.25, 16.901], [1.125, 0.69, 17.033], [2.763, 5.976, 22.586], [10.192, 7.746, 18.447], [10.454, 2.474, 22.535], [2.253, 2.633, 15.149], [8.015, 5.97, 22.587], [2.756, 9.475, 22.589], [10.408, 7.727, 20.578], [9.159, 7.723, 22.165], [10.427, 7.217, 13.992], [6.572, 9.471, 21.064], [1.085, 2.503, 18.912], [9.16, 0.72, 22.167], [1.07, 6.035, 18.724], [7.685, 4.218, 20.775], [8.748, 4.33, 16.894], [6.897, 0.684, 17.456], [3.906, 0.722, 22.165], [5.158, 0.721, 20.58], [7.688, 0.719, 20.779], [2.448, 2.374, 17.16], [5.159, 7.72, 20.578], [3.906, 7.724, 22.162], [3.909, 4.223, 22.166], [10.292, 0.713, 18.496], [6.356, 9.249, 18.855], [6.212, 7.541, 16.882], [1.323, 5.976, 21.059], [7.404, 9.278, 17.004], [9.038, 6.012, 18.774], [6.573, 5.97, 21.064], [7.686, 7.722, 20.777], [5.158, 4.222, 20.582], [10.41, 0.722, 20.579], [1.078, 9.38, 18.922], [10.455, 5.975, 22.532], [2.38, 5.911, 17.128], [6.27, 2.12, 15.384], [3.852, 2.469, 18.718], [2.436, 7.726, 20.77], [2.438, 0.726, 20.773], [3.85, 9.47, 18.624], [6.572, 2.468, 21.065], [7.58, 2.564, 16.909], [1.32, 9.476, 21.06], [9.088, 2.33, 18.408], [5.095, 0.767, 18.469], [10.45, 9.476, 22.534], [1.323, 2.474, 21.062], [2.761, 2.475, 22.59], [3.455, 7.636, 16.828], [6.179, 9.793, 15.419], [8.985, 1.572, 15.647], [6.249, 4.356, 16.878], [5.197, 9.471, 22.532], [9.16, 4.22, 22.162], [5.203, 2.471, 22.538], [5.205, 5.975, 22.538], [8.008, 9.472, 22.597], [2.437, 4.224, 20.775], [6.3, 5.963, 18.961], [10.124, 4.152, 18.436], [10.409, 4.22, 20.576], [2.443, 9.554, 17.12], [3.566, 2.688, 13.665], [3.749, 5.959, 18.702], [2.739, 9.68, 15.147], [6.334, 6.483, 10.044], [8.038, 9.571, 11.38], [4.907, 8.246, 15.309], [5.278, 3.824, 15.276], [10.019, 8.054, 15.431], [10.364, 9.649, 9.59], [0.818, 7.962, 16.695], [9.107, 9.544, 18.207], [4.862, 4.152, 13.583], [0.989, 3.824, 15.081], [10.196, 3.508, 13.958]]}, "structure_after_r2SCAN": {"cell_angstrom": [10.5, 10.5, 28.0], "elements": "Si Si O O O O Si Si O Si Si Si O O Si O O O O O Si Si Si O Si Si O O Si Si O Si O O O O O Si Si O O O O O O O O O O O Si O Si O O O Si O O O Si O O O O O O O O Si Si O O O O O Hf Hf Hf O O O Hf O O O O O Hf O Hf O Hf O O O O Hf O O Hf O Hf Hf Hf O O Hf Hf O Hf O O O O O Hf O O O O O Hf Hf Hf O Hf O Hf O O O O O O Hf O O O O O Hf O Hf Li O O Li Li Li Li Al Li O O O Al O", "tags": "11101110100010000010101010011111000100001110011001001010010111100110010111211111121212222121212112221222111211222212111221212112221111222222112111111111111111", "positions_angstrom": [[3.85, 10.166, 13.568], [8.2, 0.99, 9.412], [2.236, 5.814, 9.769], [2.651, 1.291, 7.399], [2.667, 7.043, 12.792], [10.681, 0.315, 13.075], [6.604, 0.537, 14.337], [8.625, 1.405, 6.289], [9.505, 9.373, 14.962], [2.862, 2.906, 7.329], [1.826, 6.92, 8.682], [10.411, 3.842, 6.24], [3.58, 8.394, 10.813], [6.499, 3.457, 7.562], [7.624, 4.631, 7.607], [4.256, 3.054, 6.408], [7.015, 5.874, 6.783], [8.949, 10.359, 5.867], [4.231, 0.551, 16.596], [7.37, 8.236, 5.741], [1.34, 0.814, 12.015], [3.783, 0.12, 7.436], [3.645, 4.869, 9.694], [3.461, 9.398, 6.405], [9.469, 0.339, 14.176], [7.291, 8.768, 8.947], [8.755, 1.414, 7.932], [6.696, 4.472, 11.439], [10.65, 3.668, 12.181], [7.873, 3.906, 10.482], [1.022, 2.36, 11.638], [4.016, 7.588, 12.132], [2.096, 7.242, 5.536], [6.136, 8.044, 8.057], [7.091, 1.838, 5.803], [2.025, 5.318, 14.644], [9.135, 4.276, 7.152], [0.604, 6.722, 6.023], [6.324, 7.329, 6.594], [3.176, 3.6, 8.788], [1.06, 5.03, 12.15], [2.835, 0.577, 12.672], [7.592, 2.368, 10.06], [7.843, 4.937, 9.17], [9.776, 2.42, 5.657], [7.487, 8.063, 10.349], [1.475, 8.419, 9.264], [1.421, 3.504, 6.822], [3.222, 7.095, 7.859], [9.306, 3.916, 11.301], [3.409, 7.758, 6.381], [8.639, 8.682, 7.988], [5.2, 4.758, 12.065], [4.869, 7.239, 5.872], [7.984, 0.38, 13.398], [10.0, 7.893, 5.758], [8.78, 8.806, 6.34], [4.623, 8.786, 13.059], [7.026, 10.352, 9.195], [5.138, 0.686, 13.617], [1.473, 6.104, 13.29], [5.139, 6.44, 12.076], [3.903, 4.234, 11.21], [5.224, 0.85, 7.212], [3.758, 9.966, 8.897], [1.613, 10.404, 10.661], [4.956, 5.615, 9.313], [0.204, 5.249, 5.403], [0.657, 6.54, 7.64], [2.665, 9.363, 9.93], [5.748, 2.313, 6.69], [9.261, 0.257, 10.347], [1.422, 3.888, 16.602], [6.89, 2.413, 18.525], [8.59, 2.238, 22.245], [9.303, 7.262, 16.37], [8.086, 5.699, 17.048], [5.436, 3.985, 18.14], [5.394, 7.468, 18.126], [4.035, 4.014, 16.556], [1.611, 0.475, 16.715], [3.34, 5.742, 22.238], [10.723, 7.528, 18.124], [11.032, 2.241, 22.188], [2.614, 2.436, 14.839], [8.592, 5.736, 22.24], [3.334, 9.242, 22.242], [10.986, 7.493, 20.231], [9.737, 7.49, 21.817], [10.735, 7.033, 13.727], [7.15, 9.238, 20.717], [1.63, 2.274, 18.588], [9.738, 0.487, 21.82], [1.623, 5.844, 18.38], [8.263, 3.984, 20.428], [9.264, 4.104, 16.594], [7.421, 0.459, 17.162], [4.484, 0.489, 21.818], [5.736, 0.488, 20.233], [8.265, 0.485, 20.432], [2.934, 2.149, 16.829], [5.737, 7.487, 20.231], [4.484, 7.49, 21.815], [4.486, 3.99, 21.819], [10.793, 0.49, 18.17], [6.901, 8.996, 18.525], [6.728, 7.317, 16.527], [1.9, 5.742, 20.712], [7.911, 9.062, 16.67], [9.572, 5.79, 18.46], [7.15, 5.736, 20.716], [8.264, 7.489, 20.43], [5.736, 3.988, 20.234], [10.988, 0.489, 20.232], [1.627, 9.155, 18.59], [11.033, 5.742, 22.185], [2.907, 5.681, 16.775], [6.718, 1.935, 15.139], [4.39, 2.244, 18.374], [3.014, 7.493, 20.423], [3.015, 0.492, 20.426], [4.396, 9.248, 18.273], [7.149, 2.235, 20.718], [8.063, 2.371, 16.632], [1.898, 9.242, 20.712], [9.613, 2.114, 18.113], [5.598, 0.537, 18.121], [11.028, 9.242, 22.187], [1.901, 2.241, 20.714], [3.339, 2.242, 22.243], [3.958, 7.428, 16.466], [6.586, 9.614, 15.154], [9.439, 1.382, 15.402], [6.758, 4.163, 16.556], [5.775, 9.238, 22.185], [9.737, 3.986, 21.815], [5.781, 2.238, 22.191], [5.783, 5.742, 22.191], [8.586, 9.238, 22.25], [3.015, 3.991, 20.428], [6.845, 5.742, 18.628], [10.632, 3.929, 18.13], [10.987, 3.987, 20.229], [2.937, 9.334, 16.789], [3.887, 2.584, 13.372], [4.291, 5.739, 18.345], [3.057, 9.578, 14.812], [6.407, 6.454, 10.016], [8.102, 9.561, 11.373], [5.423, 8.053, 14.949], [5.695, 3.615, 15.051], [10.467, 7.906, 15.157], [10.352, 9.566, 9.495], [1.304, 7.813, 16.357], [9.63, 9.325, 17.901], [5.046, 4.1, 13.491], [1.361, 3.635, 14.82], [10.484, 3.435, 13.777]]}, "run_times": ["melt and quench of 2 cells with the learned potential PET-MAD, 64 runs (158 atoms): 1,994 to 8,509 s each on 4 vCPUs (AMD EPYC, Intel Xeon).", "r²SCAN relaxation, 126 runs (158 atoms): 89 to 1,089 s each on 16 vCPUs (AMD EPYC, Intel Xeon).", "HSE06 single point, 4 runs (158 atoms): 384 to 628 s each on 16 vCPUs (AMD EPYC, Intel Xeon)."]}